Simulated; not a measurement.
{"formula": "AgBiS2", "space_group": "R-3m", "property": "infrared spectrum", "method": {"name": "r²SCAN, from the harmonic vibrations at Γ and the Born charges", "program": "dft", "known_error": "In our tests of r²SCAN on 200 measured infrared and Raman lines of 41 crystals, half of the frequencies were within 1.6% and nine in ten within 7%, soft ones worst, but no intensity was compared with a measurement."}, "notes": ["By symmetry, the optical modes are A1g + Eg, seen in Raman spectra alone; and 2A2u + 2Eu, seen in infrared spectra alone.", "Only a few kinds of bond are examined in naming a mode's motion, so it may also stretch others.", "The lines are at their harmonic, transverse frequencies. Stability away from Γ wasn't calculated. Intensities are areas, averaged over directions and for a mole of the formula as it's written. A relative one has the largest as 100, and is null where symmetry forbids the line. Brackets give the direction of the field that is absorbed. Only the main shares of the kinetic energy are given.", "The remaining notes are on the crystal's structure and ground state.", "A measured crystal that otherwise matches it is reported with a distortion to a lower symmetry, which the calculated one lacks.", "A real form can lie above another if it is made at high pressure or temperature. DFT can also misrank two forms, as r²SCAN puts rutile above anatase, and hcp Co above bcc.", "r²SCAN puts Cu's and Ag's filled d levels too high, so such a compound's gap is typically 0.6 to 1.1 eV too narrow, and can close.", "With spin–orbit coupling a gap in r²SCAN is usually too narrow, so it needn't be nearer the real one than the gap without."], "caution": "Some of these results are doubtful; see the notes after them.", "values": {"infrared_active_lines": 4, "strongest_line_cm-1": 85, "its_intensity_km_per_mol": 2385, "total_intensity_km_per_mol": 2989, "highest_polar_longitudinal_frequency_cm-1": 235, "lines": [{"frequency_cm-1": 61, "symmetry": "Eu (⊥ c)", "relative_intensity": 3, "raman_active": false, "kinetic_energy": "Ag 63%, Bi 37%"}, {"frequency_cm-1": 70, "symmetry": "A2u (∥ c)", "relative_intensity": 5, "raman_active": false, "kinetic_energy": "Ag 70%, S 16%"}, {"frequency_cm-1": 85, "symmetry": "Eu (⊥ c)", "relative_intensity": 100, "raman_active": false, "kinetic_energy": "S 83%", "motion": "stretches Ag–S and Bi–S"}, {"frequency_cm-1": 186, "symmetry": "A2u (∥ c)", "relative_intensity": 16, "raman_active": false, "kinetic_energy": "S 67%, Bi 31%", "motion": "stretches Bi–S"}, {"frequency_cm-1": 197, "symmetry": "Eg", "relative_intensity": null, "raman_active": true, "kinetic_energy": "S 100%", "motion": "stretches Bi–S and Ag–S"}, {"frequency_cm-1": 253, "symmetry": "A1g", "relative_intensity": null, "raman_active": true, "kinetic_energy": "S 100%", "motion": "stretches Bi–S and Ag–S"}]}, "structure": {"cell": {"a": 4.027, "c": 19.014}, "sites": [["Ag", "3a", 0, 0, 0], ["Bi", "3b", 0, 0, 0.5], ["S", "6c", 0, 0, 0.2524]], "relaxed_in": "r²SCAN", "starting_structure": "a measured one from the Crystallography Open Database"}, "ground_state": {"method": "r²SCAN", "program": "dft", "energy_above_hull_meV_per_atom": 10, "magnetic_order": "none"}, "notes_on_the_results": {"notes": ["The Born charges, as means over directions and each element's atoms, are 1.86 for Ag, 5.35 for Bi and −3.61 for S. A line's dipole needn't follow from the mean Born charges, since their principal values run from 3.11 to 6.47 for Bi and from −4.08 to −2.66 for S.", "Spin–orbit coupling more than halves the gap in r²SCAN, so these values, which leave it out, may be far off.", "The remaining notes are on the crystal's structure and ground state.", "The crystal's relaxation began in space group P-3m1 with 12 atoms in the primitive cell, and ended within 0.03 Å of the higher symmetry of space group R-3m.", "The crystal lies 10 meV per atom above another structure of this formula, one from our own calculations in space group P3_121."]}, "run_times": {"this_property": ["r²SCAN DFPT Γ-point phonons, permittivity and Born charges with their ground state (4 atoms, 196 k-points, 784-point k-mesh for the density and further k-points of its own for the field's response): 71 s on 4 vCPUs (AMD EPYC).", "r²SCAN DFPT Γ-point phonons with their ground state (4 atoms, 864 k-points): 16 s on 16 vCPUs (AMD EPYC).", "Together these used 9.0 vCPU-minutes."]}}